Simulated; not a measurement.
{"material": "amorphous GaNdO₃ on Si", "family": "amorphous insulators on silicon, germanium and other cubic channels", "design": {"channel": "Si", "host": "Nd", "guest": "Ga", "share": 0.5, "nitrogen": 0}, "what": "one cell of amorphous GaNdO₃", "formula": "Ga21Nd21O63", "method": "Quenched from the melt with the learned potential PET-MAD, which also gave the vibrations, and relaxed with its cell in r²SCAN (our DFT code). The gap with vibrations is from one snapshot, so its difference from the gap at rest is noisy. A gap is at Γ. It passes over one filled level for every 20 anions, and up to as many empty ones that are spread over fewer than ten atoms. The optical permittivity is from r²SCAN in VASP.", "check_against_measurements": {"summary": "This method failed its check, against internal photoemission from one group on 12 channels and photoemission from seven groups on silicon. Between channels, a change in the insulator's conduction edge over the channel's valence edge was 0.68 eV off (root mean square), where 0.5 was allowed and predicting no change gives 0.70. A change of insulator was 0.69 eV off for electrons, against 0.64, and 0.87 for holes, against 0.92. Without silica, both were about twice as far off as predicting no change. Against internal photoemission, the conduction edges of insulators other than silica lay 0.5 eV too low on silicon, on average, and 0.5 eV too high on germanium. Barriers for holes were 0.7 eV too high on average, and Al₂O₃'s and HfO₂'s on silicon 0.9 to 2.3 eV too high. Nine of the alloy channels weren't compared, SiGe among them. The channel's gap, which the barrier for electrons subtracts, is unchecked, as are the density, the permittivity and the bonds.", "properties": {}}, "known_limit": "Where our DFT code holds a lanthanide's 4f shell in the core, it uses pslibrary's PAW files with an added f projector. That projector was set by agreement with VASP, so a repeat in VASP isn't wholly independent.", "caveats": ["The learned potential treated Nd as La. DFT has Nd with its 4f shell in the core, so the edges leave out any 4f levels.", "By our own rule, a cell is partly crystallised if its cations' strongest Bragg peak is over half a perfect crystal's. Glassy ones have 0.15 to 0.4 of it, and some lie between.", "The hybrid's gaps of these glasses can miss those of real films by about 2 eV either way. Silica's is 9.9 eV against a measured 8.9 (Afanas'ev and Stesmans, 2000)."], "quench_ps": 13.8, "partly_crystallised": false, "density_g_cm3": 5.788, "optical_permittivity_zz": 3.638, "gap_ev": {"r2scan": 3.573, "hse06": 4.619, "dielectric_dependent_pbe0": 5.587, "dielectric_dependent_pbe0_with_vibrations": 5.304}, "cations": {"Ga": {"anions_around": 4.048, "median_bond_angstrom": 1.85}, "Nd": {"anions_around": 6.619, "median_bond_angstrom": 2.426}}, "largest_force_left_ev_angstrom": 0.021, "structure_from_learned_potential": {"lattice_angstrom": [[11.856, 0.0, 0.0], [0.0, 11.856, 0.0], [0.0, 0.0, 11.856]], "sites_fractional": [["O", 0.499, 0.0799, 0.0777], ["Ga", 0.4871, 0.9553, 0.9763], ["Nd", 0.7553, 0.4193, 0.4152], ["Nd", 0.9889, 0.669, 0.143], ["Ga", 0.9899, 0.0585, 0.1315], ["Ga", 0.7435, 0.4119, 0.72], ["O", 0.1253, 0.0149, 0.8503], ["O", 0.4865, 0.8744, 0.5481], ["O", 0.1254, 0.9945, 0.1515], ["O", 0.3431, 0.9823, 0.9345], ["O", 0.1624, 0.7504, 0.1855], ["O", 0.1752, 0.7107, 0.4467], ["Nd", 0.5478, 0.6821, 0.5071], ["Nd", 0.4603, 0.4472, 0.7859], ["O", 0.7629, 0.701, 0.4592], ["Nd", 0.2374, 0.1308, 0.5338], ["Ga", 0.7974, 0.6702, 0.6135], ["Nd", 0.6755, 0.6269, 0.1916], ["Ga", 0.9577, 0.4443, 0.2571], ["Ga", 0.9727, 0.2011, 0.3431], ["O", 0.3281, 0.0354, 0.6851], ["O", 0.5747, 0.0824, 0.653], ["O", 0.633, 0.9496, 0.9196], ["O", 0.9846, 0.1985, 0.055], ["O", 0.6038, 0.3495, 0.6718], ["Ga", 0.8897, 0.834, 0.9653], ["Nd", 0.6491, 0.7427, 0.8624], ["O", 0.5173, 0.0218, 0.33], ["O", 0.3706, 0.4622, 0.9707], ["Nd", 0.7044, 0.0827, 0.3767], ["O", 0.98, 0.4424, 0.0972], ["O", 0.5352, 0.8367, 0.079], ["Nd", 0.2628, 0.6087, 0.3039], ["O", 0.7091, 0.4531, 0.1054], ["O", 0.795, 0.1534, 0.9109], ["Nd", 0.2482, 0.6095, 0.6185], ["O", 0.0809, 0.5278, 0.597], ["Ga", 0.4313, 0.9184, 0.4104], ["Nd", 0.041, 0.864, 0.7218], ["O", 0.2904, 0.4096, 0.3123], ["O", 0.4534, 0.7767, 0.3437], ["O", 0.7141, 0.1366, 0.1944], ["O", 0.5654, 0.6037, 0.9915], ["Nd", 0.9967, 0.3605, 0.6021], ["Ga", 0.2083, 0.3174, 0.7892], ["O", 0.8274, 0.8515, 0.8261], ["O", 0.1282, 0.2205, 0.3599], ["O", 0.7149, 0.8751, 0.2873], ["O", 0.9509, 0.4284, 0.4248], ["Ga", 0.9367, 0.0417, 0.5448], ["Nd", 0.9822, 0.1682, 0.8444], ["O", 0.4064, 0.2503, 0.5455], ["O", 0.3923, 0.5571, 0.4833], ["O", 0.3682, 0.2008, 0.2396], ["Nd", 0.198, 0.8694, 0.0218], ["Ga", 0.466, 0.9658, 0.6705], ["O", 0.2814, 0.4322, 0.7225], ["Ga", 0.5532, 0.2247, 0.5902], ["Nd", 0.1322, 0.8998, 0.3319], ["O", 0.0893, 0.3381, 0.8876], ["O", 0.9192, 0.04, 0.7008], ["O", 0.4311, 0.6338, 0.7307], ["Ga", 0.8211, 0.8313, 0.389], ["O", 0.8812, 0.3026, 0.2643], ["O", 0.565, 0.3332, 0.9466], ["O", 0.3428, 0.7275, 0.952], ["O", 0.9564, 0.7895, 0.3221], ["O", 0.4116, 0.6435, 0.1672], ["O", 0.9409, 0.0633, 0.2806], ["O", 0.791, 0.7441, 0.053], ["Ga", 0.2306, 0.2778, 0.2582], ["Nd", 0.7339, 0.0358, 0.7787], ["Ga", 0.2705, 0.0662, 0.8265], ["Nd", 0.3998, 0.2701, 0.0324], ["O", 0.0772, 0.549, 0.2765], ["O", 0.9367, 0.7313, 0.6259], ["O", 0.8589, 0.3125, 0.7336], ["O", 0.2065, 0.2992, 0.1078], ["O", 0.2941, 0.9844, 0.4203], ["O", 0.6963, 0.5098, 0.8312], ["O", 0.9125, 0.1869, 0.4875], ["O", 0.4802, 0.8641, 0.7893], ["O", 0.2231, 0.7774, 0.7374], ["Ga", 0.0737, 0.3345, 0.0421], ["Ga", 0.4077, 0.603, 0.0172], ["Ga", 0.434, 0.7979, 0.1892], ["Nd", 0.993, 0.6283, 0.4519], ["O", 0.8945, 0.969, 0.0457], ["O", 0.3089, 0.2174, 0.8593], ["O", 0.6023, 0.5248, 0.3625], ["O", 0.3397, 0.9219, 0.1887], ["O", 0.0783, 0.9825, 0.5308], ["O", 0.6647, 0.7112, 0.6742], ["Ga", 0.6398, 0.4657, 0.9699], ["Ga", 0.3633, 0.7584, 0.8005], ["O", 0.796, 0.5074, 0.6006], ["O", 0.1308, 0.2289, 0.6827], ["Ga", 0.4197, 0.0566, 0.212], ["Nd", 0.786, 0.2665, 0.0773], ["Nd", 0.4513, 0.3855, 0.4067], ["Nd", 0.7032, 0.9584, 0.1133], ["O", 0.8417, 0.558, 0.2668], ["O", 0.0296, 0.7721, 0.9639], ["O", 0.6307, 0.2564, 0.4534], ["O", 0.8195, 0.9554, 0.4875]]}, "structure_after_r2scan": {"lattice_angstrom": [[12.177, -0.262, 0.084], [-0.262, 10.892, 0.001], [0.084, 0.001, 11.906]], "sites_fractional": [["O", 0.4977, 0.115, 0.097], ["Ga", 0.4903, 0.9856, 0.9944], ["Nd", 0.7522, 0.4451, 0.4227], ["Nd", 0.9733, 0.6783, 0.1504], ["Ga", 0.0074, 0.0558, 0.1367], ["Ga", 0.7371, 0.4011, 0.7293], ["O", 0.1372, 0.0119, 0.8541], ["O", 0.4621, 0.8605, 0.5495], ["O", 0.1521, 0.028, 0.1518], ["O", 0.3496, 0.0231, 0.9507], ["O", 0.1473, 0.7642, 0.174], ["O", 0.1876, 0.7187, 0.434], ["Nd", 0.5653, 0.692, 0.4859], ["Nd", 0.4482, 0.419, 0.7627], ["O", 0.7769, 0.6726, 0.4603], ["Nd", 0.2322, 0.1459, 0.5438], ["Ga", 0.8, 0.674, 0.6188], ["Nd", 0.6725, 0.6217, 0.1731], ["Ga", 0.9508, 0.4415, 0.2659], ["Ga", 0.9795, 0.1911, 0.3593], ["O", 0.3261, 0.0375, 0.6818], ["O", 0.5825, 0.0751, 0.6465], ["O", 0.6166, 0.9817, 0.9134], ["O", 0.9982, 0.1988, 0.0551], ["O", 0.6069, 0.3483, 0.6625], ["Ga", 0.8973, 0.8101, 0.9448], ["Nd", 0.6181, 0.7394, 0.8437], ["O", 0.5103, 0.0263, 0.3429], ["O", 0.3544, 0.4581, 0.9537], ["Nd", 0.6978, 0.0663, 0.3608], ["O", 0.9684, 0.447, 0.1], ["O", 0.546, 0.8515, 0.0841], ["Nd", 0.2467, 0.6218, 0.2766], ["O", 0.6895, 0.4275, 0.0913], ["O", 0.8126, 0.1266, 0.9437], ["Nd", 0.2669, 0.6048, 0.5889], ["O", 0.0914, 0.5254, 0.5963], ["Ga", 0.4102, 0.9156, 0.416], ["Nd", 0.0694, 0.8501, 0.7236], ["O", 0.2816, 0.4328, 0.353], ["O", 0.4375, 0.7678, 0.3437], ["O", 0.7361, 0.1109, 0.1857], ["O", 0.5605, 0.6033, 0.9961], ["Nd", 0.9731, 0.3588, 0.6106], ["Ga", 0.1909, 0.3379, 0.7857], ["O", 0.7884, 0.8607, 0.8582], ["O", 0.1315, 0.2188, 0.3741], ["O", 0.7115, 0.8417, 0.2759], ["O", 0.9404, 0.434, 0.4326], ["Ga", 0.9335, 0.0191, 0.5558], ["Nd", 0.9905, 0.1536, 0.8544], ["O", 0.4144, 0.2478, 0.5404], ["O", 0.4412, 0.5411, 0.5256], ["O", 0.3659, 0.2296, 0.2494], ["Nd", 0.1983, 0.8839, 0.0222], ["Ga", 0.4618, 0.9658, 0.6689], ["O", 0.2762, 0.4347, 0.6985], ["Ga", 0.5592, 0.2199, 0.5723], ["Nd", 0.1313, 0.9194, 0.3278], ["O", 0.0834, 0.3512, 0.8929], ["O", 0.9196, 0.0196, 0.7119], ["O", 0.4503, 0.6253, 0.7736], ["Ga", 0.8217, 0.8157, 0.3757], ["O", 0.8894, 0.2832, 0.2715], ["O", 0.532, 0.3197, 0.9175], ["O", 0.3313, 0.7399, 0.9596], ["O", 0.9602, 0.786, 0.3236], ["O", 0.4043, 0.6366, 0.1597], ["O", 0.9675, 0.0429, 0.2874], ["O", 0.8061, 0.724, 0.0535], ["Ga", 0.2279, 0.297, 0.274], ["Nd", 0.7367, 0.0604, 0.7801], ["Ga", 0.2788, 0.0728, 0.8236], ["Nd", 0.3752, 0.2646, 0.0256], ["O", 0.0681, 0.5508, 0.2783], ["O", 0.9374, 0.7405, 0.6286], ["O", 0.835, 0.2775, 0.7461], ["O", 0.2044, 0.3402, 0.1272], ["O", 0.2873, 0.0015, 0.4184], ["O", 0.6935, 0.5117, 0.8344], ["O", 0.9201, 0.18, 0.5016], ["O", 0.4683, 0.8702, 0.7933], ["O", 0.2368, 0.7587, 0.7201], ["Ga", 0.0786, 0.3522, 0.0481], ["Ga", 0.4041, 0.6025, 0.0074], ["Ga", 0.4434, 0.801, 0.1898], ["Nd", 0.0091, 0.6355, 0.4627], ["O", 0.9342, 0.9298, 0.0607], ["O", 0.299, 0.2395, 0.8447], ["O", 0.5997, 0.5334, 0.3453], ["O", 0.3449, 0.9251, 0.1876], ["O", 0.0776, 0.9769, 0.5341], ["O", 0.6657, 0.7218, 0.659], ["Ga", 0.6194, 0.4498, 0.9603], ["Ga", 0.3575, 0.7486, 0.8067], ["O", 0.8097, 0.4976, 0.617], ["O", 0.1082, 0.2332, 0.6888], ["Ga", 0.4202, 0.0742, 0.2267], ["Nd", 0.81, 0.2717, 0.0876], ["Nd", 0.4567, 0.387, 0.3948], ["Nd", 0.7332, 0.9482, 0.0703], ["O", 0.8308, 0.5478, 0.258], ["O", 0.0359, 0.7701, 0.9125], ["O", 0.6368, 0.2576, 0.4378], ["O", 0.8144, 0.9466, 0.4774]]}, "run_times": ["r²SCAN and HSE06 on the channel's crystal in our DFT code (8 atoms): 26 s on 16 vCPUs (Intel Xeon).", "melt, quench and vibrations of the glass with PET-MAD, 6 runs (105 atoms): 993 to 2,172 s each on 4 vCPUs (AMD EPYC, Intel Xeon).", "r²SCAN relaxation of the glass in our DFT code, 6 runs (105 atoms): 308 to 794 s each on 16 vCPUs (AMD EPYC, Intel Xeon).", "levels of the glass in our DFT code, once with HSE06 and twice with dielectric-dependent PBE0, 6 runs (105 atoms): 303 to 572 s each on 16 vCPUs (AMD EPYC, Intel Xeon).", "melt and quench of the insulator on the channel with PET-MAD, 10 runs (219 atoms): 493 to 1,803 s each on 16 vCPUs (AMD EPYC, Intel Xeon).", "r²SCAN relaxation of the stack in our DFT code, 10 runs (219 atoms): 179 to 443 s each on 16 vCPUs (Intel Xeon)."]}